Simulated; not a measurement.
{"formula": "Hf5Sb", "space_group": "C2/m", "property": "Bader charges", "method": {"name": "r²SCAN, with Bader's analysis of the density", "program": "our DFT code", "known_error": "In our tests on over 100 crystals, our DFT code's and VASP's mean charges of an element differed by 0.01 e in the median, and by about 0.3 e at most, in perchlorates, where our DFT code's match a calculation with all the electrons."}, "notes": ["Sites are numbered by element in the order of the structure's list, and are given only where an element's atoms differ by 0.05 e or more.", "A Bader charge is not an oxidation state: in a salt it's usually smaller, and in an alloy it also counts how the atoms share the space.", "Our own script averages the atoms' charges, and gives any maximum of the density on a bond between two like atoms of a non-metal or metalloid to those atoms.", "Electrons between the atoms, as in an electride, count as an atom's unless the density has a maximum there.", "The values leave out spin–orbit coupling."], "structure": {"cell": {"a": 10.386, "b": 4.075, "c": 6.546, "beta": 108.1}, "sites": [["Hf", "2a", 0, 0, 0], ["Hf", "4i", 0.3311, 0, 0.1603], ["Hf", "4i", 0.3311, 0, 0.668], ["Sb", "2c", 0, 0, 0.5]], "relaxed_in": "r²SCAN", "starting_structure": "a calculated one from the Alexandria database"}, "values": {"mean_charges_e": {"Hf": 0.29, "Sb": -1.46}, "charges_of_unlike_sites_e": {"Hf1": 0.43, "Hf2": 0.18, "Hf3": 0.34}, "mean_basin_volumes_Å3": {"Hf": 20.5, "Sb": 29.3}}, "ground_state": {"method": "r²SCAN", "program": "our DFT code", "energy_above_hull_meV_per_atom": 75, "magnetic_order": "none"}, "run_times": {"this_property": ["Our DFT code, r²SCAN single point with Bader charges (6 atoms, 672 k-points): 56 s on 4 vCPUs (AMD EPYC)."]}}